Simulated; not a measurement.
{"case": "S in place of Ge at the interface of NiGe(101) on Ge(111)", "method": "The results below are calculated by density functional theory, and not measured. Each follows the name of its functional. The learned potential PET-MAD relaxed 274 starting structures. From its lowest, undistorted sites and displacements of the best, r²SCAN in our DFT code (PAW, 500 eV, Gaussian smearing of 0.1 eV) relaxed 33 to 0.02 eV/Å on a shifted 3×3 k-mesh, and gave the listed sites' values on 6×5. The slab has a dipole correction. Its two ends are held, at the distance that PET-MAD's relaxation or else the clean cell gave, unless r²SCAN's stress across it was over 0.3 GPa and so reset that. HSE06, also in our DFT code, ran on the whole cell at r²SCAN's structures. Its value is its difference from r²SCAN on 2×2, added to r²SCAN's. Taking that on 2×2 with another shift instead moves the energies and shifts that are given by up to 0.13 eV. For 4 of HSE06's sites our DFT code warned that a state with a gap or unpaired electrons might lie lower, which wasn't pursued. Band edges are the bulk crystal's in the same functional, placed in the cell by the potential at its atoms. For the lower density, only each region's lowest site, and any undistorted rival of a distorted one, were relaxed again by r²SCAN in a wider cell, with spin where they had it and values on 3×3. The meshes leave a change of under about 0.03 eV between the densities unresolved. A site has spin only where a moment is given. Nothing has spin–orbit coupling.", "check_against_measurements": "This method failed its check against measurements: r²SCAN missed 14 segregation and partition energies at silicides and germanides by 0.46 eV (root mean square), against 0.28 eV for guessing zero, though nearly all of those rest on one study each and about half weren't at equilibrium. Its shifts at the lowest site missed 22 measured changes in the effective barrier, mostly at unknown densities of dopant, by 0.26 eV, against 0.29 eV for guessing no change, and had the right sign for only 11 of the 15 that were 0.1 eV or more. No measurement tested the segregation energy from the semiconductor's interior, which site is lowest, the barriers themselves, or any value in HSE06 or at the lower density.", "numerical_checks": "In 24 cases at contacts, r²SCAN single points in VASP came within 0.08 eV of our DFT code's for one segregation energy each and any shift, and a finer k-mesh moved those by up to 0.04 eV. A longer search found no lower site for that energy but for a form of Se in Si that only a dense sheet can take. A slab thinner by a fifth moved four dopants' energies at one contact by up to 0.07 eV from the semiconductor's interior and 0.13 eV from the metal's.", "limits": "This is one ordered interface at 0 K, with one dopant atom in each cell. It has no steps, dislocations, vacancies, clusters or second phases, which can dominate a real sample, and nothing tests whether so much of the dopant would dissolve.", "interface": "Calculated figures here are r²SCAN's, unless another method is named. NiGe (MnP type, space group Pnma, with a = 5.31, b = 3.45 and c = 5.80 Å before straining) is laid with its (101) face on Ge(111), and its [1 0 −1] direction along the semiconductor's [1 0 −1]. The semiconductor has r²SCAN's own lattice, and the contact is strained to fit it, by +2.0% along that direction and +0.7% across it. That leaves it under a mean tension of 2.8 GPa, which a relaxed film lacks. That stress lowers a dopant's energy inside the contact by about 0.09 eV for each 5 Å³ that it adds, and does the opposite for one that shrinks the crystal. This orientation was picked because it fits a small cell, and needn't be the one in which a real film grows. The Ge ends in a plane of 4 Ge. The next plane has 4 Ge, and the one over it 4 Ni and 2 Ge. At the interface, 3 Ge lie off the contact's own sites, and are counted with it. The bonds from the semiconductor to the contact, up to 1.2 times the sum of the covalent radii, are 4 Ge–Ge of 2.43 to 2.53 Å. The slab has 30 Å of the semiconductor under 16 Å of the contact. The contact's far face is held on the strained crystal's sites, and is bare. Hydrogen closes every bond of the semiconductor's far face. The learned potential PET-MAD searched over where each crystal ends and how the two lie, with single atoms of Ni and Ge added or removed, and r²SCAN relaxed 10 of its lowest structures. The lowest of those was taken. Short anneals with that potential then found no lower arrangement of the same atoms, and in r²SCAN another is only 0.17 eV higher. The search may have missed a lower structure, and kept only abrupt ones, so any mixing or further reaction of the two crystals is left out. The structure wasn't compared with a measured one.", "definitions": "The segregation energy is that of the cell with S on the lowest site found at the interface, less that with it on the lowest found in one side's interior, both in place of Ge. It is negative where the dopant prefers the interface, which reaches from about 4.8 Å under the boundary to 3.7 Å over it. The boundary is the height at which Ge, below, meets NiGe. The energies in sites count from that lowest site at the interface. Every cell is neutral and has one dopant, so in an interior too the dopants form a sheet. Its carriers can pass to the other side, 1 to 2 nm away, so that reference isn't a bulk crystal's at a set Fermi level. The shift is the doped cell's barrier for electrons less the clean cell's, from the electrostatic potential at the deep atoms of each side, so that it includes any band bending in the first 1 to 2 nm. The barrier for holes changes by as much the other way. A barrier lies between the Fermi level and a band edge of bulk Ge, and is negative where the Fermi level is in that band. S was also tried in place of Ni or as an interstitial, with DFT only where the potential put that near the lowest. Sites that replace different atoms are compared at the chemical potentials that the crystals Ge and NiGe set.", "warnings": ["HSE06 had a coarse k-mesh here, on which other contacts' shifts were up to about 0.1 eV off.", "Some of these results are doubtful; see the notes after them."], "dopant_density_in_1e14_per_cm2": 1.79, "segregation_energy_eV": {"from the interior of Ge": {"r2SCAN": -2.93, "HSE06": -3.01}, "from the interior of NiGe": {"r2SCAN": -1.42, "HSE06": -1.68}}, "electron_barrier_shift_eV": {"r2SCAN": -0.11, "HSE06": -0.1}, "lowest_site_at_the_interface": {"relaxed_in": "r2SCAN", "place": "the first atomic layer of NiGe", "sort": "in place of Ge", "height_over_the_boundary_A": 0.8, "neighbours": "1 Ni at 2.20 Å and 2 Ge at 2.28 to 2.44 Å", "replaces_atom": 87}, "partition_energy_eV": {"inside NiGe less inside Ge": {"r2SCAN": -1.5, "HSE06": -1.33}}, "barriers_eV": {"r2SCAN": {"clean": {"for electrons": 0.25, "for holes": 0.11}, "doped": {"for electrons": 0.14, "for holes": 0.22}}, "HSE06": {"clean": {"for electrons": 0.46, "for holes": 0.29}, "doped": {"for electrons": 0.36, "for holes": 0.39}}}, "at_a_lower_density_in_r2SCAN": {"dopant_density_in_1e14_per_cm2": 0.9, "segregation_energy_eV": {"from the interior of Ge": -3.02, "from the interior of NiGe": -1.53}, "electron_barrier_shift_eV": -0.05, "neighbours_at_the_interface": "1 Ni at 2.21 Å and 2 Ge at 2.28 to 2.45 Å"}, "over_all_sorts_of_site_in_r2SCAN": {"lowest_sort": {"at the interface": "in place of Ge", "inside Ge": "as an interstitial", "inside NiGe": "in place of Ge"}, "segregation_energy_eV": {"from the interior of Ge": -2.83, "from the interior of NiGe": -1.42}, "electron_barrier_shift_eV": -0.11}, "sites": [{"relaxed_in": "r2SCAN", "place": "the interior of Ge", "sort": "as an interstitial", "height_over_the_boundary_A": -16.4, "neighbours": "2 Ge at 2.20 Å", "counts_as_the_interface": false, "energy_eV": {"r2SCAN": 2.83}}, {"relaxed_in": "r2SCAN", "place": "the interior of Ge", "sort": "as an interstitial", "height_over_the_boundary_A": -16.3, "neighbours": "2 Ge at 2.20 Å", "counts_as_the_interface": false, "energy_eV": {"r2SCAN": 2.85}}, {"relaxed_in": "r2SCAN", "place": "the interior of Ge", "sort": "in place of Ge", "height_over_the_boundary_A": -15.5, "neighbours": "3 Ge at 2.36 to 2.43 Å", "replaces_atom": 33, "moved_off_that_site_A": 1.0, "counts_as_the_interface": false, "energy_eV": {"r2SCAN": 2.93}, "raises_the_upper_ends_levels_against_the_lowers_by_eV": {"r2SCAN": 0.23}}, {"relaxed_in": "r2SCAN", "place": "the interior of Ge", "sort": "in place of Ge", "height_over_the_boundary_A": -15.4, "neighbours": "3 Ge at 2.33 to 2.78 Å", "replaces_atom": 33, "counts_as_the_interface": false, "energy_eV": {"r2SCAN": 2.93, "HSE06": 3.01}, "raises_the_upper_ends_levels_against_the_lowers_by_eV": {"r2SCAN": 0.53}}, {"relaxed_in": "r2SCAN", "place": "the sixth atomic layer of Ge", "sort": "in place of Ge", "height_over_the_boundary_A": -8.7, "neighbours": "4 Ge at 2.44 to 2.57 Å", "replaces_atom": 49, "counts_as_the_interface": false, "energy_eV": {"r2SCAN": 2.9}, "raises_the_upper_ends_levels_against_the_lowers_by_eV": {"r2SCAN": 0.49}}, {"relaxed_in": "r2SCAN", "place": "the third atomic layer of Ge", "sort": "in place of Ge", "height_over_the_boundary_A": -4.6, "neighbours": "3 Ge at 2.40 to 2.47 Å", "replaces_atom": 64, "largest_move_of_another_atom_A": 1.0, "counts_as_the_interface": true, "energy_eV": {"r2SCAN": 2.36, "HSE06": 2.39}, "electron_barrier_shift_eV": {"r2SCAN": -0.37, "HSE06": -0.49}}, {"relaxed_in": "r2SCAN", "place": "the first atomic layer of Ge", "sort": "in place of Ge", "height_over_the_boundary_A": -1.4, "neighbours": "4 Ge at 2.43 to 2.88 Å", "replaces_atom": 112, "largest_move_of_another_atom_A": 0.8, "counts_as_the_interface": true, "energy_eV": {"r2SCAN": 1.92}, "electron_barrier_shift_eV": {"r2SCAN": -0.28}}, {"relaxed_in": "r2SCAN", "place": "the interface", "sort": "in place of Ge", "height_over_the_boundary_A": 0.7, "neighbours": "1 Ni at 2.29 Å and 2 Ge at 2.33 to 2.38 Å", "replaces_atom": 79, "moved_off_that_site_A": 1.6, "counts_as_the_interface": true, "energy_eV": {"r2SCAN": 0.57}, "electron_barrier_shift_eV": {"r2SCAN": 0.06}}, {"relaxed_in": "r2SCAN", "place": "the first atomic layer of NiGe", "sort": "in place of Ge", "height_over_the_boundary_A": 0.8, "neighbours": "1 Ni at 2.30 Å and 2 Ge at 2.32 to 2.40 Å", "replaces_atom": 79, "moved_off_that_site_A": 1.3, "counts_as_the_interface": true, "energy_eV": {"r2SCAN": 0.65}, "electron_barrier_shift_eV": {"r2SCAN": 0.03}}, {"relaxed_in": "r2SCAN", "place": "the first atomic layer of NiGe", "sort": "in place of Ge", "height_over_the_boundary_A": 0.8, "neighbours": "1 Ni at 2.20 Å and 2 Ge at 2.28 to 2.44 Å", "replaces_atom": 87, "counts_as_the_interface": true, "energy_eV": {"r2SCAN": 0.0, "HSE06": 0.0}, "electron_barrier_shift_eV": {"r2SCAN": -0.11, "HSE06": -0.1}}, {"relaxed_in": "r2SCAN", "place": "the first atomic layer of NiGe", "sort": "in place of Ge", "height_over_the_boundary_A": 1.1, "neighbours": "2 Ni at 2.28 to 2.39 Å and 2 Ge at 2.36 to 2.49 Å", "replaces_atom": 82, "largest_move_of_another_atom_A": 0.7, "counts_as_the_interface": true, "energy_eV": {"r2SCAN": 0.83}, "electron_barrier_shift_eV": {"r2SCAN": -0.06}}, {"relaxed_in": "r2SCAN", "place": "the interior of NiGe", "sort": "in place of Ge", "height_over_the_boundary_A": 8.3, "neighbours": "6 Ni at 2.18 to 2.55 Å", "replaces_atom": 116, "counts_as_the_interface": false, "energy_eV": {"r2SCAN": 1.42, "HSE06": 1.68}}, {"relaxed_in": "r2SCAN", "place": "the interior of NiGe", "sort": "in place of Ge", "height_over_the_boundary_A": 8.9, "neighbours": "6 Ni at 2.21 to 2.39 Å", "replaces_atom": 115, "counts_as_the_interface": false, "energy_eV": {"r2SCAN": 1.54}}], "change_in_an_electrons_potential_energy": {"about": "In r²SCAN, with the dopant on that lowest site: the median over the other atoms in slices of 4 Å, against the deep atoms of Ge.", "height_over_the_boundary_A": [-30, -26, -21, -18, -15, -10, -6, -2, 2, 6, 10, 14, 17], "eV": [0.0, 0.0, 0.0, 0.0, 0.0, 0.0, 0.0, 0.02, 0.08, 0.1, 0.11, 0.11, 0.11]}, "structures": {"about": "Cartesian positions in Å, both relaxed in r²SCAN. The doped one has the lowest site at the interface, and began from PET-MAD's relaxed structure. Atoms count from 1.", "cell": [[0.0, 6.9508, 0.0], [-8.0261, 0.0, 0.0], [0.0, 0.0, 62.732]], "boundary_z": 39.51, "held_atoms": [1, 2, 7, 8, 13, 14, 19, 20, 25, 26, 27, 28, 125, 126, 127, 128, 129, 130, 131, 132, 145, 146, 147, 148, 149, 150, 151, 152], "clean": ["Ge -0.006 2.322 8.041", "Ge -6.026 3.480 8.822", "Ge -6.026 3.482 11.270", "Ge -4.020 4.640 12.090", "Ge -4.020 4.641 14.545", "Ge -2.014 5.799 15.365", "Ge -2.013 5.797 8.042", "Ge -0.006 0.005 8.822", "Ge -0.007 0.007 11.270", "Ge -6.026 1.164 12.090", "Ge -6.027 1.165 14.545", "Ge -4.020 2.323 15.365", "Ge -4.019 2.322 8.041", "Ge -2.013 3.480 8.822", "Ge -2.013 3.482 11.270", "Ge -0.007 4.640 12.090", "Ge -0.007 4.641 14.545", "Ge -6.027 5.799 15.365", "Ge -6.026 5.797 8.043", "Ge -4.019 0.005 8.822", "Ge -4.020 0.007 11.270", "Ge -2.013 1.164 12.090", "Ge -2.014 1.165 14.545", "Ge -0.007 2.323 15.365", "H -0.006 2.323 6.500", "H -2.013 5.798 6.501", "H -4.019 2.323 6.500", "H -6.025 5.798 6.502", "Ge -2.014 5.800 17.823", "Ge -0.008 0.007 18.643", "Ge -0.009 0.008 21.101", "Ge -6.028 1.166 21.921", "Ge -6.029 1.167 24.379", "Ge -4.024 2.325 25.202", "Ge -4.026 2.326 27.661", "Ge -2.019 3.484 28.479", "Ge -2.022 3.485 30.938", "Ge -0.024 4.648 31.765", "Ge -0.035 4.649 34.227", "Ge -6.049 5.809 35.017", "Ge -4.021 2.324 17.822", "Ge -2.015 3.482 18.642", "Ge -2.015 3.483 21.100", "Ge -0.008 4.640 21.918", "Ge -0.008 4.641 24.375", "Ge -6.029 5.799 25.196", "Ge -6.030 5.801 27.653", "Ge -4.020 6.952 28.466", "Ge -4.017 6.949 30.920", "Ge -2.023 1.163 31.747", "Ge -2.025 1.165 34.204", "Ge -8.017 2.300 34.956", "Ge -6.027 5.800 17.823", "Ge -4.021 0.007 18.643", "Ge -4.021 0.008 21.102", "Ge -2.015 1.166 21.922", "Ge -2.016 1.168 24.381", "Ge -0.009 2.325 25.202", "Ge -0.009 2.327 27.662", "Ge -6.031 3.489 28.486", "Ge -6.033 3.493 30.948", "Ge -4.021 4.641 31.777", "Ge -4.027 4.644 34.248", "Ge -2.035 5.823 35.089", "Ge -0.008 2.324 17.822", "Ge -6.027 3.482 18.642", "Ge -6.027 3.483 21.099", "Ge -4.021 4.640 21.920", "Ge -4.022 4.642 24.378", "Ge -2.013 5.799 25.195", "Ge -2.012 5.799 27.651", "Ge -0.009 0.008 28.477", "Ge -0.008 0.012 30.936", "Ge -6.013 1.166 31.733", "Ge -6.000 1.164 34.180", "Ge -4.014 2.322 35.071", "Ge -6.078 5.811 37.467", "Ge -4.112 6.954 38.382", "Ge -7.964 0.063 40.927", "Ge -7.977 2.307 37.386", "Ge -6.030 3.505 38.293", "Ge -6.641 3.555 40.667", "Ge -2.027 5.845 37.581", "Ge -8.029 0.047 38.395", "Ge -4.671 0.061 40.806", "Ge -4.017 2.326 37.555", "Ge -1.082 3.547 40.487", "Ni -2.275 0.048 42.205", "Ni -6.304 1.597 42.041", "Ni -5.006 1.842 44.483", "Ni -0.967 0.069 44.593", "Ge -3.334 0.061 44.388", "Ge -0.701 1.762 42.848", "Ge -3.906 1.905 42.314", "Ge -6.565 0.069 43.839", "Ni -6.703 0.063 46.106", "Ni -2.711 1.747 46.065", "Ge -5.125 1.802 46.818", "Ge -0.359 1.810 46.152", "Ni -2.264 3.545 42.375", "Ni -6.302 5.488 42.055", "Ni -5.013 5.233 44.486", "Ni -0.892 3.533 44.528", "Ge -3.278 3.539 44.563", "Ge -0.687 5.313 42.870", "Ge -3.919 5.167 42.320", "Ge -6.562 3.535 43.627", "Ni -6.707 3.538 46.000", "Ni -2.712 5.328 46.067", "Ge -5.127 5.274 46.819", "Ge -0.361 5.267 46.146", "Ge -1.939 3.469 38.216", "Ni -1.386 1.806 48.410", "Ni -5.403 0.063 48.461", "Ge -7.751 0.062 48.330", "Ge -2.991 0.062 47.696", "Ni -3.100 0.062 49.995", "Ni -7.123 1.804 49.917", "Ni -5.828 1.801 52.296", "Ni -1.772 0.061 52.331", "Ge -4.134 0.062 52.246", "Ge -1.509 1.803 50.728", "Ge -4.775 1.804 50.064", "Ge -7.402 0.062 51.544", "Ni -7.453 0.061 53.860", "Ni -3.458 1.799 53.819", "Ni -2.141 1.799 56.191", "Ni -6.135 0.061 56.232", "Ge -0.462 0.061 56.109", "Ge -5.868 1.799 54.613", "Ge -1.105 1.799 53.941", "Ge -3.726 0.061 55.438", "Ni -1.385 5.270 48.410", "Ni -5.388 3.538 48.443", "Ge -7.731 3.538 48.306", "Ge -2.971 3.538 47.657", "Ni -3.096 3.537 49.983", "Ni -7.122 5.270 49.917", "Ni -5.828 5.273 52.295", "Ni -1.773 3.537 52.336", "Ge -4.132 3.537 52.239", "Ge -1.509 5.271 50.727", "Ge -4.775 5.271 50.064", "Ge -7.409 3.537 51.545", "Ni -7.453 3.537 53.860", "Ni -3.458 5.274 53.819", "Ni -2.141 5.274 56.191", "Ni -6.135 3.537 56.232", "Ge -0.462 3.537 56.109", "Ge -5.868 5.274 54.613", "Ge -1.105 5.274 53.941", "Ge -3.726 3.537 55.438"], "doped": ["Ge -0.006 2.322 8.095", "Ge -6.026 3.480 8.876", "Ge -6.033 3.485 11.324", "Ge -4.028 4.643 12.144", "Ge -4.034 4.646 14.600", "Ge -2.028 5.804 15.420", "Ge -2.013 5.797 8.097", "Ge -0.006 0.005 8.876", "Ge -0.013 0.010 11.324", "Ge -6.034 1.168 12.144", "Ge -6.040 1.171 14.600", "Ge -4.035 2.329 15.420", "Ge -4.019 2.322 8.095", "Ge -2.012 3.480 8.876", "Ge -2.020 3.485 11.324", "Ge -0.014 4.643 12.144", "Ge -0.021 4.646 14.600", "Ge -6.041 5.804 15.420", "Ge -6.026 5.797 8.097", "Ge -4.019 0.005 8.876", "Ge -4.027 0.010 11.324", "Ge -2.021 1.168 12.144", "Ge -2.027 1.171 14.600", "Ge -0.022 2.329 15.420", "H -0.006 2.323 6.554", "H -2.013 5.798 6.556", "H -4.019 2.323 6.554", "H -6.025 5.798 6.556", "Ge -2.035 5.808 17.877", "Ge -0.029 0.015 18.698", "Ge -0.036 0.019 21.156", "Ge -6.057 1.177 21.976", "Ge -6.065 1.181 24.434", "Ge -4.060 2.339 25.257", "Ge -4.069 2.342 27.716", "Ge -2.063 3.501 28.532", "Ge -2.074 3.504 30.989", "Ge -0.077 4.668 31.816", "Ge -0.097 4.676 34.275", "Ge -6.110 5.828 35.066", "Ge -4.041 2.332 17.877", "Ge -2.036 3.490 18.697", "Ge -2.043 3.494 21.155", "Ge -0.037 4.652 21.974", "Ge -0.043 4.655 24.432", "Ge -6.066 5.814 25.253", "Ge -6.073 5.818 27.711", "Ge -4.063 6.969 28.524", "Ge -4.066 6.967 30.978", "Ge -2.077 1.185 31.804", "Ge -2.083 1.191 34.262", "Ge -8.071 2.325 34.998", "Ge -6.048 5.808 17.878", "Ge -4.042 0.015 18.698", "Ge -4.049 0.019 21.157", "Ge -2.044 1.177 21.978", "Ge -2.051 1.182 24.437", "Ge -0.045 2.339 25.257", "Ge -0.052 2.345 27.717", "Ge -6.074 3.505 28.541", "Ge -6.083 3.512 31.002", "Ge -4.073 4.658 31.832", "Ge -4.085 4.665 34.302", "Ge -2.098 5.848 35.140", "Ge -0.028 2.332 17.877", "Ge -6.048 3.490 18.697", "Ge -6.055 3.494 21.155", "Ge -4.050 4.652 21.977", "Ge -4.057 4.656 24.436", "Ge -2.049 5.814 25.253", "Ge -2.053 5.818 27.710", "Ge -0.051 0.028 28.539", "Ge -0.055 0.036 31.001", "Ge -6.056 1.189 31.798", "Ge -6.042 1.191 34.250", "Ge -4.058 2.357 35.163", "Ge -6.161 5.821 37.510", "Ge -4.195 6.951 38.438", "Ge -8.008 0.065 40.973", "Ge -8.027 2.289 37.421", "Ge -6.119 3.516 38.342", "Ge -6.748 3.523 40.727", "Ge -2.109 5.864 37.630", "Ge -8.109 0.047 38.455", "Ge -4.818 0.043 40.834", "Ge -4.072 2.337 37.672", "S -1.139 3.571 40.381", "Ni -2.275 0.063 42.236", "Ni -6.347 1.604 42.069", "Ni -5.006 1.834 44.479", "Ni -0.975 0.060 44.647", "Ge -3.340 0.058 44.395", "Ge -0.705 1.733 42.919", "Ge -3.912 1.884 42.302", "Ge -6.575 0.055 43.859", "Ni -6.691 0.059 46.127", "Ni -2.704 1.760 46.051", "Ge -5.113 1.803 46.816", "Ge -0.350 1.817 46.163", "Ni -2.227 3.532 42.291", "Ni -6.359 5.451 42.074", "Ni -5.007 5.229 44.481", "Ni -0.907 3.533 44.516", "Ge -3.284 3.533 44.495", "Ge -0.709 5.337 42.918", "Ge -3.910 5.179 42.310", "Ge -6.566 3.530 43.655", "Ni -6.693 3.533 46.014", "Ni -2.702 5.308 46.052", "Ge -5.114 5.266 46.817", "Ge -0.348 5.251 46.161", "Ge -1.946 3.495 38.254", "Ni -1.384 1.802 48.410", "Ni -5.393 0.060 48.456", "Ge -7.746 0.060 48.340", "Ge -2.979 0.059 47.679", "Ni -3.096 0.059 49.984", "Ni -7.116 1.802 49.920", "Ni -5.823 1.801 52.295", "Ni -1.771 0.061 52.332", "Ge -4.131 0.061 52.244", "Ge -1.506 1.800 50.728", "Ge -4.769 1.799 50.063", "Ge -7.399 0.060 51.545", "Ni -7.453 0.061 53.860", "Ni -3.458 1.799 53.819", "Ni -2.141 1.799 56.191", "Ni -6.135 0.061 56.232", "Ge -0.462 0.061 56.109", "Ge -5.868 1.799 54.613", "Ge -1.105 1.799 53.941", "Ge -3.726 0.061 55.438", "Ni -1.384 5.267 48.409", "Ni -5.380 3.534 48.449", "Ge -7.724 3.534 48.313", "Ge -2.962 3.534 47.657", "Ni -3.092 3.536 49.980", "Ni -7.117 5.269 49.920", "Ni -5.823 5.271 52.294", "Ni -1.771 3.536 52.335", "Ge -4.128 3.536 52.240", "Ge -1.506 5.271 50.728", "Ge -4.770 5.271 50.062", "Ge -7.406 3.536 51.547", "Ni -7.453 3.537 53.860", "Ni -3.458 5.274 53.819", "Ni -2.141 5.274 56.191", "Ni -6.135 3.537 56.232", "Ge -0.462 3.537 56.109", "Ge -5.868 5.274 54.613", "Ge -1.105 5.274 53.941", "Ge -3.726 3.537 55.438"]}, "notes_on_the_results": {"warnings": ["On some of the other sites r²SCAN's Fermi level reaches a band edge, which limits their shifts."]}, "run_times": ["r²SCAN relaxation in our DFT code, 44 runs (152 to 153 atoms): 479 to 2,696 s each on 16 vCPUs (AMD EPYC, Intel Xeon).", "search of the dopant's sites with the learned potential PET-MAD (152 atoms): 601 s on 16 vCPUs (AMD EPYC).", "r²SCAN single point in our DFT code, 11 runs (2 to 152 atoms): 5 to 219 s each on 16 vCPUs (AMD EPYC).", "r²SCAN single point in our DFT code, 24 runs (152 to 304 atoms): 221 to 566 s each on 32 vCPUs (AMD EPYC, Intel Xeon).", "HSE06 single point in our DFT code, 10 runs (152 atoms): 239 to 552 s each on 32 vCPUs (AMD EPYC, Intel Xeon).", "r²SCAN relaxation in our DFT code, 4 runs (304 atoms): 757 to 987 s each on 32 vCPUs (AMD EPYC).", "r²SCAN band edges of a bulk crystal in our DFT code, 2 runs (2 atoms): 6 to 7 s each on 16 vCPUs (AMD EPYC).", "HSE06 band edges of a bulk crystal in our DFT code (2 atoms): 9 s on 16 vCPUs (AMD EPYC)."]}